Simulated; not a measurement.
{"formula": "SrUVO6", "space_group": "P312", "property": "relaxed structure and formation energy", "method": {"name": "r²SCAN+U (U = 1 eV on uranium and 1 eV on V)", "program": "dft", "known_error": "On oxides and halides of Ce and uranium in our tests, it missed measured formation enthalpies by 0.04 eV per atom on average."}, "notes": ["A learned potential took the relaxation's first steps, and DFT finished it. No distortion of lower symmetry was looked for, except any that an order of spins or orbitals brings, so the crystal may be unstable against one.", "The values with spin–orbit coupling rest on a further run, with no atom moved and the spins started along c. All the others leave it out.", "The hull is built from a list of measured and predicted phases of these elements, in the same method. Most of those were relaxed by a learned potential and then loosely by DFT, which in a few left the potential's cell as it was.", "The energies of the metals with a U, and of O₂, F₂ and Cl₂, each have a shift that is fitted to measured formation enthalpies.", "Our list of phases has no other structure of this formula, so none was compared.", "Uranium has no stable isotope, so this crystal is radioactive.", "The formation energy isn't corrected for spin–orbit coupling.", "In our tests on six oxides and oxyhalides of Ti or V with one d electron, the gap in r²SCAN with a U was 0.1 to 0.7 eV too narrow in three, but about 0.8 too wide in the three whose measured gaps are only 0.1 to 0.2 eV.", "r²SCAN+U can choose the wrong magnetic order, or give one to a crystal that really has none.", "A U can give moments to a compound with one d electron that really has none, as it does the metal SrVO₃, and VO₂, whose ions really pair."], "caution": "Some of these results are doubtful; see the notes after them.", "structure": {"cell": {"a": 5.399, "c": 5.249}, "sites": [["Sr", "1a", 0, 0, 0], ["U", "1d", "1/3", "2/3", 0.5], ["V", "1f", "2/3", "1/3", 0.5], ["O", "6l", 0.3822, 0.0188, 0.2977]], "relaxed_in": "r²SCAN+U (U = 1 eV on uranium and 1 eV on V)", "before_relaxation": {"source": "a calculated one from the Alexandria database", "space_group": "P312", "cell": {"a": 5.453, "c": 5.317}, "sites": [["Sr", "1a", 0, 0, 0], ["U", "1d", "1/3", "2/3", 0.5], ["V", "1f", "2/3", "1/3", 0.5], ["O", "6l", 0.3799, 0.0154, 0.2979]]}}, "values": {"formation_energy_eV_per_atom": -3.04, "energy_above_hull_meV_per_atom": 109, "band_gap_eV": 1.07, "gap_is_direct": false, "least_direct_gap_eV": 1.1, "density_g_per_cm3": 5.92, "volume_Å3_per_atom": 14.72, "magnetic_order": "ferromagnetic", "kind_of_order_is_decided_in_this_method": false, "net_moment_μB_per_formula_unit": 1.0, "band_gap_with_spin_orbit_eV": 1.01, "dimensions_of_bonding": 3, "is_polar": false, "nearest_neighbours_Å": {"V–O": 1.94, "U–O": 2.08, "Sr–O": 2.55}, "neighbours": {"Sr": "6 O at 2.55 Å [SrO₆ octahedron, angles 86 to 96°]", "U": "6 O at 2.08 Å [UO₆ octahedron, angles 75 to 96°]", "V": "6 O at 1.94 Å [VO₆ octahedron, angles 81 to 93°]", "O": "1 V at 1.94 Å, 1 U at 2.08 Å and 1 Sr at 2.55 Å"}, "shortest_distances_of_other_pairs_Å": {"U–V": 3.12}, "lowest_mixture_of_other_formulas": [{"formula": "Sr2V2O7", "space_group": "P-1", "share_of_atoms": 0.611, "formation_energy_eV_per_atom": -2.94, "structure_is_from": "the Materials Project"}, {"formula": "U2O5", "space_group": "C2/c", "share_of_atoms": 0.389, "formation_energy_eV_per_atom": -3.477, "structure_is_by_analogy": true}], "energy_above_that_mixture_meV_per_atom": 109}, "notes_on_the_results": {"notes": ["Through its 6 O, Sr shares corners with 6 U and 6 V. Through its 6 O, U shares edges with 3 V, and corners with 6 Sr. Through its 6 O, V shares edges with 3 U, and corners with 6 Sr.", "The formation energy is relative to fcc Sr (ferromagnetic in r²SCAN, unlike the real metal; the moments lower that metal by about 8 meV per Sr atom), uranium's fitted energy, V's fitted energy and O₂'s fitted energy.", "The magnetic order is undecided, since the lowest states are too close to rank with confidence.", "The gap depends on the order: in r²SCAN+U and on the same k-points, another state, with opposed spins and no net moment, has a gap that is 0.10 eV wider.", "Occupations of the f and d shells' natural orbitals, out of 1 for each spin, with U = 1 eV on uranium and 1 eV on V: U, majority 0.31 × 3, 0.14 × 2, 0.13, 0.02 and minority 0.30, 0.26 × 2, 0.12 × 3, 0.02; V, majority 0.95, 0.34 × 2, 0.22 × 2 and minority 0.31 × 2, 0.18 × 2, 0.12.", "The electrons with a U may settle in several states, and this is the lowest that a search found in this cell.", "The band gap is indirect, from a point near k = (0.33, 0.33, 0.46) to a point near k = (0.65, −0.31, 0.31). At their nearest, the two edges' k-points lie 0.28 Å⁻¹ apart. Both edges of the gap belong to the majority spin. The least direct gap within one spin lies at a point near k = (0.65, −0.32, 0.45). Here k is in the reciprocal axes of the conventional cell."]}, "run_times": {"relaxation_and_ground_state": ["The learned potential PET-OMat, first guess at the structure, which DFT may not use (9 atoms): 12 s on 4 vCPUs (AMD EPYC).", "r²SCAN+U single point, 11 runs: from 9 s (9 atoms, 4×4×4 k-mesh, light settings) to 62 s (9 atoms, 392 k-points, spin-polarised) on 4 vCPUs (Intel Xeon), summing to 6.0 min.", "r²SCAN+U single point, 2 runs (spin-polarised): 25 s (18 atoms, 196 k-points) and 32 s (36 atoms, 16 k-points, light settings) on 16 vCPUs (Intel Xeon).", "r²SCAN+U search for the lowest filling of the orbitals, 2 runs (9 atoms, 3×3×3 k-mesh, spin-polarised, light settings): 10 to 46 s each on 4 vCPUs (Intel Xeon).", "r²SCAN+U relaxation (9 atoms, 81 k-points, spin-polarised, 5 steps): 87 s on 4 vCPUs (Intel Xeon).", "r²SCAN+U single point with band energies, 2 runs (9 atoms, 392 k-points, spin-polarised): 24 s (bands at 54 k-points) and 31 s (bands at 68 k-points) on 16 vCPUs (Intel Xeon).", "r²SCAN+U single point with band energies, 2 runs (9 atoms, spin-polarised): 25 s (4×4×4 k-mesh, bands at 14 k-points) and 87 s (392 k-points, bands at 32 k-points) on 4 vCPUs (Intel Xeon).", "r²SCAN+U+SOC single point with band energies (9 atoms, 4×4×4 k-mesh, bands at 14 k-points): 1.7 min on 4 vCPUs (Intel Xeon).", "Together these used 79 vCPU-minutes."]}}